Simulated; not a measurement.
{"formula": "Sc4Ir3Al", "space_group": "P4/mmm", "property": "plasma frequency and Fermi velocity", "method": {"name": "r²SCAN", "program": "The DFT code and BoltzTraP2 26.3.1", "known_error": "In our tests on 28 metals, its plasma frequencies missed the measured ones by 13% in the median and were mostly too high, most of all in the magnets Fe and FeSn, at 1.7 and 2.6 times the measured."}, "notes": ["BoltzTraP2 interpolated the bands from 6405 irreducible k-points. The sums over the Fermi surface are at 300 K, without spin–orbit coupling. The plasma frequency is Drude's, unscreened. All electrons are taken to have one mean free path λ, which isn't calculated. Correlations that make electrons heavier are left out.", "These are the figures of the magnetic order that is given, and can change much with that order."], "caution": "The crystal's structure or ground state is in some doubt; see the notes after the results.", "structure": {"cell": {"a": 4.605, "c": 6.457}, "sites": [["Sc", "4i", 0, 0.5, 0.2435], ["Ir", "1a", 0, 0, 0], ["Ir", "1b", 0, 0, 0.5], ["Ir", "1c", 0.5, 0.5, 0], ["Al", "1d", 0.5, 0.5, 0.5]], "relaxed_in": "r²SCAN", "starting_structure": "a calculated one from the Alexandria database"}, "values": {"plasma_frequency_eV": 3.46, "rms_fermi_velocity_1e5_m_per_s": 4.75, "resistivity_times_mean_free_path_1e-16_ohm_m2": 22.1, "lowest_plasma_frequency_eV": 2.76, "highest_plasma_frequency_eV": 3.76, "resistivity_times_mean_free_path_along_best_axis_1e-16_ohm_m2": 19.0, "resistivity_times_mean_free_path_along_worst_axis_1e-16_ohm_m2": 32.9, "spin_polarisation_of_current_percent": 58}, "ground_state": {"method": "r²SCAN", "program": "dft", "energy_above_hull_meV_per_atom": 60, "magnetic_order": "ferromagnetic", "kind_of_order_is_decided_in_this_method": false}, "notes_on_the_results": {"notes": ["The plasma frequency is 3.76 eV in the ab plane and 2.76 along c, with a root mean square of 3.46.", "The resistivity times λ is 19.0 × 10⁻¹⁶ Ω m² in the ab plane and 32.9 along c, with a harmonic mean of 22.1.", "The mean plasma frequency is 3.07 eV for the majority spin and 1.59 eV for the minority spin, which add in squares. In these sums the two spins have 0.23 and 0.12 states per eV and atom, with root-mean-square velocities of 5.23 and 3.69 × 10⁵ m/s. With one relaxation time, the current's spin polarisation is 58%, in favour of the majority spin.", "The remaining notes are on the crystal's structure and ground state.", "The magnetic order is undecided, since the lowest states are too close to rank with confidence. DFT often gives a metal weak moments that the real one lacks, so this one's may not be real."]}, "run_times": {"this_property": ["r²SCAN single point with band energies, 23 runs (8 atoms, 640 k-points, spin-polarised): from 11 s to 40 s (both of those: bands at 320 k-points) on 16 vCPUs, summing to 9.0 min.", "BoltzTraP2, band interpolation and Boltzmann transport, 5 runs (8 atoms): from 8 s (14 bands, 60 irreducible k-points) to 52 s (16 bands, 2,370 irreducible k-points) on 4 vCPUs (AMD EPYC), summing to 98 s.", "BoltzTraP2, band interpolation and Boltzmann transport (8 atoms, 16 bands, 6,405 irreducible k-points): 4.2 min on 32 vCPUs (AMD EPYC).", "Together these used 4.7 vCPU-hours."]}}